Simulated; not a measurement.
{"material": "amorphous AlTaO₄ on Si₃Ge", "family": "amorphous insulators on silicon, germanium and other cubic channels", "design": {"channel": "Si3Ge", "host": "Al", "guest": "Ta", "share": 0.5, "nitrogen": 0}, "what": "one periodic stack of amorphous AlTaO₄ and Si₃Ge(001), with two interfaces", "formula": "Al20Ta20Ge24O96Si64", "method": "A stack is periodic, with two abrupt interfaces on Si₃Ge(001), and has no native oxide, interlayer, hydrogen or fixed charge. The insulator has just enough extra anions to take the electrons of the faces' cut bonds. The channel is an unstrained, ordered cell of eight atoms, and not a random alloy. The insulator was melted and quenched between the faces by the learned potential PET-MAD, with every mass set to 25 u, under restraints that keep the channel whole, its back bonds free of anions, the anions apart and the film unpolarised. Then r²SCAN relaxed it for up to about eight steps at one k-point, with the channel's inner planes held, and lined up the two sides by the potentials at their atoms. The insulator's edges are medians over 6 cells of the glass alone, which PET-MAD quenched and r²SCAN relaxed. They are from PBE0 with 1/ε∞ of exact exchange, in one snapshot of PET-MAD's zero-point and 300 K vibrations. The channel's edges are HSE06's at r²SCAN's lattice, with the valence edge raised as spin–orbit coupling raises r²SCAN's. The code is our DFT code, but for the channel's lattice and spin–orbit shift and the glass's ε∞, which are VASP's.", "check_against_measurements": {"summary": "This method failed its check, against internal photoemission from one group on 12 channels and photoemission from seven groups on silicon. Between channels, a change in the insulator's conduction edge over the channel's valence edge was 0.68 eV off (root mean square), where 0.5 was allowed and predicting no change gives 0.70. A change of insulator was 0.69 eV off for electrons, against 0.64, and 0.87 for holes, against 0.92. Without silica, both were about twice as far off as predicting no change. Against internal photoemission, the conduction edges of insulators other than silica lay 0.5 eV too low on silicon, on average, and 0.5 eV too high on germanium. Barriers for holes were 0.7 eV too high on average, and Al₂O₃'s and HfO₂'s on silicon 0.9 to 2.3 eV too high. Nine of the alloy channels weren't compared, SiGe among them. The channel's gap, which the barrier for electrons subtracts, is unchecked, as are the density, the permittivity and the bonds.", "properties": {}}, "caveats": ["The potential feels no long-range field, and it sets where the ions near the interface end up, and so the interface's dipole. Melting eight pairs again in r²SCAN moved their mean barriers by up to 0.7 eV, and the standard errors leave that out.", "A stack has a gap if r²SCAN gives it over 0.3 eV at its one k-point. The others are averaged in, and the mean is unsound if they are the majority.", "By our own rule, a cell is partly crystallised if its cations' strongest Bragg peak is over half a perfect crystal's. Glassy ones have 0.15 to 0.4 of it, and some lie between.", "The hybrid's gaps of these glasses can miss those of real films by about 2 eV either way. Silica's is 9.9 eV against a measured 8.9 (Afanas'ev and Stesmans, 2000)."], "against_photoemission": "This very pair wasn't compared. In the check's Al₂O₃ on Si, the insulator's conduction edge over the channel's valence edge is 1.37 eV below the median of 4 series of measurements (whose values span 0.6 eV), and the barrier for holes is 1.87 eV above the median of 6 series of measurements (whose values span 1.0 eV). In the check's Al₂Hf₂O₇ on Si, the insulator's conduction edge over the channel's valence edge is 0.76 eV below one group's measured value, and the barrier for holes is 1.77 eV above one group's measured value. In the check's AlLaO₃ on Si, the insulator's conduction edge over the channel's valence edge is within 0.1 eV of one group's measured value, and the barrier for holes is 0.36 eV above what follows from that group's gap of the insulator. In the check's Ta₂O₅ on Si, the barrier for holes is 0.53 eV above one group's measured value. This design may miss by another amount.", "this_stack": {"electron_barrier_ev": 0.918, "hole_barrier_ev": 4.527, "r2scan_gap_at_one_k_point_ev": 0.88}, "mean_of_all_stacks": {"electron_barrier_ev": 1.028, "hole_barrier_ev": 4.418, "percent_with_a_gap": 90.0}, "partly_crystallised": false, "strongest_bragg_peak_of_the_cations": 0.266, "mean_atom_of_the_channel_faces": {"bonds_to_insulator_anions": 2.0, "bonds_to_insulator_cations": 0.0, "bonds_along_the_face": 0.0, "share_with_under_four_bonds": 0.0}, "largest_force_left_ev_angstrom": 0.041, "quench_ps": 13.8, "structure_from_learned_potential": {"lattice_angstrom": [[10.99, 0.0, 0.0], [0.0, 10.99, 0.0], [0.0, 0.0, 31.668]], "sites_fractional": [["Si", 0.0109, 0.0177, 0.4301], ["Si", 0.2126, 0.2264, 0.4388], ["Si", 0.9749, 0.4844, 0.4404], ["Si", 0.2663, 0.7559, 0.43], ["Si", 0.4644, 0.9681, 0.4306], ["Si", 0.7843, 0.2601, 0.4318], ["Si", 0.5425, 0.507, 0.4418], ["Si", 0.7236, 0.7374, 0.4321], ["Ge", 0.1201, 0.3767, 0.3949], ["Si", 0.3664, 0.1288, 0.395], ["Ge", 0.1225, 0.8696, 0.3904], ["Si", 0.3865, 0.6125, 0.3946], ["Ge", 0.6273, 0.3634, 0.3936], ["Si", 0.8822, 0.127, 0.3858], ["Ge", 0.6142, 0.872, 0.3874], ["Si", 0.8786, 0.6309, 0.3949], ["Si", 0.0036, 0.2551, 0.3458], ["Ge", 0.2495, 0.0018, 0.3475], ["Si", 0.997, 0.7478, 0.3476], ["Ge", 0.2521, 0.4987, 0.3497], ["Si", 0.4954, 0.2465, 0.3495], ["Ge", 0.749, 0.0, 0.3465], ["Si", 0.4946, 0.7403, 0.3461], ["Ge", 0.7512, 0.5007, 0.3492], ["Si", 0.1236, 0.1264, 0.3037], ["Si", 0.3764, 0.3736, 0.3037], ["Si", 0.1236, 0.6264, 0.3037], ["Si", 0.3764, 0.8736, 0.3037], ["Si", 0.6236, 0.1264, 0.3037], ["Si", 0.8764, 0.3736, 0.3037], ["Si", 0.6236, 0.6264, 0.3037], ["Si", 0.8764, 0.8736, 0.3037], ["Si", 0.9986, 0.0014, 0.2612], ["Si", 0.2514, 0.2486, 0.2612], ["Si", 0.9986, 0.5014, 0.2612], ["Si", 0.2514, 0.7486, 0.2612], ["Si", 0.4986, 0.0014, 0.2612], ["Si", 0.7514, 0.2486, 0.2612], ["Si", 0.4986, 0.5014, 0.2612], ["Si", 0.7514, 0.7486, 0.2612], ["Ge", 0.1236, 0.3736, 0.2179], ["Si", 0.3764, 0.1264, 0.2179], ["Ge", 0.1236, 0.8736, 0.2179], ["Si", 0.3764, 0.6264, 0.2179], ["Ge", 0.6236, 0.3736, 0.2179], ["Si", 0.8764, 0.1264, 0.2179], ["Ge", 0.6236, 0.8736, 0.2179], ["Si", 0.8764, 0.6264, 0.2179], ["Si", 0.9986, 0.2486, 0.1735], ["Ge", 0.2514, 0.0014, 0.1735], ["Si", 0.9986, 0.7486, 0.1735], ["Ge", 0.2514, 0.5014, 0.1735], ["Si", 0.4986, 0.2486, 0.1735], ["Ge", 0.7514, 0.0014, 0.1735], ["Si", 0.4986, 0.7486, 0.1735], ["Ge", 0.7514, 0.5014, 0.1735], ["Si", 0.1236, 0.1264, 0.1301], ["Si", 0.3764, 0.3736, 0.1301], ["Si", 0.1236, 0.6264, 0.1301], ["Si", 0.3764, 0.8736, 0.1301], ["Si", 0.6236, 0.1264, 0.1301], ["Si", 0.8764, 0.3736, 0.1301], ["Si", 0.6236, 0.6264, 0.1301], ["Si", 0.8764, 0.8736, 0.1301], ["Si", 0.9959, 0.0025, 0.085], ["Si", 0.2502, 0.2513, 0.0867], ["Si", 0.0008, 0.5019, 0.0854], ["Si", 0.2418, 0.7574, 0.0875], ["Si", 0.4967, 0.0032, 0.0892], ["Si", 0.7463, 0.2521, 0.0877], ["Si", 0.4983, 0.5025, 0.0869], ["Si", 0.7526, 0.7491, 0.0857], ["Ge", 0.1246, 0.3692, 0.0403], ["Si", 0.3799, 0.1301, 0.0455], ["Ge", 0.1162, 0.8758, 0.0385], ["Si", 0.3766, 0.6397, 0.0478], ["Ge", 0.6134, 0.3671, 0.0425], ["Si", 0.8718, 0.1345, 0.0434], ["Ge", 0.6175, 0.8765, 0.046], ["Si", 0.8807, 0.6301, 0.0404], ["Si", 0.9705, 0.2727, 0.997], ["Ge", 0.2637, 0.0035, 0.9987], ["Si", 0.0294, 0.7195, 0.9924], ["Ge", 0.2552, 0.5198, 0.0005], ["Si", 0.5105, 0.2237, 0.9954], ["Ge", 0.7239, 0.0209, 0.0021], ["Si", 0.4679, 0.7849, 0.0026], ["Ge", 0.7591, 0.482, 0.0014], ["O", 0.0782, 0.0912, 0.8798], ["O", 0.9266, 0.9651, 0.4682], ["O", 0.7788, 0.9378, 0.9599], ["O", 0.3153, 0.2427, 0.8017], ["Ta", 0.2693, 0.3431, 0.6903], ["Al", 0.3586, 0.3648, 0.9203], ["Al", 0.253, 0.8182, 0.8677], ["Ta", 0.4108, 0.8419, 0.5765], ["O", 0.9407, 0.4844, 0.7425], ["O", 0.1788, 0.3532, 0.5783], ["O", 0.7355, 0.8016, 0.4803], ["Ta", 0.9669, 0.6986, 0.8864], ["O", 0.3613, 0.6647, 0.6029], ["O", 0.2878, 0.7667, 0.8159], ["O", 0.0582, 0.9355, 0.7125], ["O", 0.361, 0.8655, 0.4427], ["Ta", 0.1057, 0.8213, 0.6732], ["Al", 0.9474, 0.7329, 0.782], ["O", 0.0851, 0.6739, 0.7641], ["O", 0.8715, 0.915, 0.8779], ["O", 0.2058, 0.3208, 0.9045], ["O", 0.159, 0.3762, 0.7397], ["O", 0.7934, 0.1718, 0.5655], ["O", 0.8138, 0.8022, 0.5717], ["O", 0.3324, 0.9586, 0.7329], ["Ta", 0.3135, 0.0683, 0.6806], ["O", 0.9776, 0.8865, 0.7905], ["O", 0.0338, 0.5443, 0.8897], ["O", 0.9283, 0.3803, 0.5979], ["O", 0.701, 0.486, 0.8613], ["Al", 0.4123, 0.6445, 0.9259], ["O", 0.2041, 0.6877, 0.469], ["O", 0.2854, 0.4726, 0.6466], ["O", 0.7964, 0.5843, 0.6466], ["O", 0.6113, 0.9122, 0.8906], ["O", 0.0551, 0.1416, 0.6152], ["O", 0.1857, 0.1143, 0.5464], ["O", 0.1121, 0.1165, 0.4476], ["O", 0.4379, 0.3942, 0.8732], ["O", 0.5364, 0.9905, 0.4739], ["O", 0.5645, 0.2321, 0.5484], ["O", 0.9907, 0.2096, 0.7389], ["Al", 0.473, 0.2322, 0.8001], ["O", 0.7062, 0.9674, 0.5329], ["O", 0.3225, 0.2183, 0.65], ["O", 0.4348, 0.4493, 0.5639], ["O", 0.0791, 0.3202, 0.8271], ["Ta", 0.5448, 0.4902, 0.8412], ["O", 0.0305, 0.8449, 0.6172], ["O", 0.0009, 0.5247, 0.4918], ["O", 0.1875, 0.5833, 0.5492], ["O", 0.5491, 0.4535, 0.4901], ["O", 0.0923, 0.3437, 0.6667], ["Ta", 0.1174, 0.0097, 0.5851], ["O", 0.1173, 0.0727, 0.7914], ["O", 0.8319, 0.72, 0.7401], ["O", 0.3412, 0.5067, 0.9487], ["Al", 0.8038, 0.4269, 0.629], ["O", 0.2189, 0.517, 0.8345], ["O", 0.4987, 0.7831, 0.5303], ["O", 0.6651, 0.4163, 0.6013], ["O", 0.5131, 0.7097, 0.9623], ["O", 0.8225, 0.9874, 0.7275], ["Ta", 0.6491, 0.0861, 0.5718], ["O", 0.9761, 0.9857, 0.5517], ["O", 0.6112, 0.8738, 0.7138], ["O", 0.2418, 0.1772, 0.7204], ["Ta", 0.2908, 0.5039, 0.5872], ["Al", 0.7527, 0.8714, 0.9124], ["Al", 0.9968, 0.3544, 0.7129], ["O", 0.4823, 0.0293, 0.6787], ["Al", 0.603, 0.877, 0.5034], ["O", 0.2571, 0.7471, 0.678], ["O", 0.5323, 0.3783, 0.7917], ["O", 0.6911, 0.5128, 0.9534], ["Al", 0.7721, 0.8461, 0.7119], ["O", 0.2372, 0.2894, 0.4843], ["O", 0.2499, 0.8843, 0.5675], ["Ta", 0.2277, 0.6291, 0.791], ["O", 0.6315, 0.6254, 0.4425], ["O", 0.5232, 0.9116, 0.8], ["O", 0.9087, 0.6788, 0.8311], ["O", 0.9364, 0.6013, 0.5773], ["O", 0.7621, 0.8229, 0.6567], ["O", 0.4874, 0.8218, 0.6345], ["O", 0.9954, 0.7615, 0.5125], ["O", 0.8911, 0.085, 0.81], ["Ta", 0.8245, 0.5547, 0.7096], ["Al", 0.6065, 0.9144, 0.6564], ["O", 0.8529, 0.3871, 0.6806], ["O", 0.3748, 0.8886, 0.9857], ["Ta", 0.4978, 0.5202, 0.7413], ["Al", 0.6841, 0.5859, 0.9067], ["Ta", 0.9922, 0.9859, 0.846], ["O", 0.6687, 0.0337, 0.6261], ["O", 0.341, 0.9538, 0.8686], ["Al", 0.059, 0.3004, 0.6151], ["O", 0.7789, 0.4058, 0.5291], ["Al", 0.104, 0.6466, 0.5078], ["Al", 0.3977, 0.6956, 0.6578], ["O", 0.2368, 0.0766, 0.9507], ["O", 0.9881, 0.6946, 0.6741], ["Ta", 0.1578, 0.2402, 0.7838], ["O", 0.329, 0.5715, 0.7491], ["O", 0.5235, 0.604, 0.7951], ["O", 0.5187, 0.1356, 0.7579], ["O", 0.7687, 0.1957, 0.4772], ["Ta", 0.4999, 0.9809, 0.8544], ["O", 0.7851, 0.71, 0.9042], ["O", 0.4918, 0.6199, 0.6926], ["O", 0.421, 0.3783, 0.7152], ["Ta", 0.4954, 0.9759, 0.7448], ["Al", 0.9316, 0.4598, 0.5457], ["Ta", 0.5979, 0.3949, 0.5468], ["O", 0.0882, 0.8247, 0.866], ["Al", 0.1268, 0.4241, 0.8671], ["Ta", 0.8861, 0.7215, 0.6166], ["O", 0.4842, 0.994, 0.5726], ["Al", 0.1531, 0.2633, 0.53], ["O", 0.6146, 0.128, 0.9799], ["O", 0.9953, 0.3034, 0.5248], ["O", 0.8726, 0.3779, 0.4425], ["Ta", 0.8813, 0.8796, 0.5194], ["O", 0.5206, 0.1443, 0.8442], ["O", 0.8769, 0.3795, 0.9844], ["O", 0.5296, 0.6146, 0.8883], ["Al", 0.1403, 0.1718, 0.9228], ["O", 0.6766, 0.5101, 0.7305], ["O", 0.2128, 0.9731, 0.6449], ["O", 0.2932, 0.7207, 0.9059], ["O", 0.4345, 0.2745, 0.9561], ["O", 0.9865, 0.7552, 0.9454], ["O", 0.1359, 0.6201, 0.9852], ["Al", 0.8428, 0.252, 0.5215], ["O", 0.0208, 0.2117, 0.9552], ["Ta", 0.9608, 0.0429, 0.7558]]}, "structure_after_r2scan": {"lattice_angstrom": [[10.99, 0.0, 0.0], [0.0, 10.99, 0.0], [0.0, 0.0, 31.668]], "sites_fractional": [["Si", 0.0157, 0.019, 0.4295], ["Si", 0.216, 0.2259, 0.4381], ["Si", 0.9738, 0.4806, 0.4394], ["Si", 0.2698, 0.7562, 0.4305], ["Si", 0.4651, 0.9674, 0.4317], ["Si", 0.7844, 0.258, 0.4313], ["Si", 0.5419, 0.507, 0.4412], ["Si", 0.7234, 0.733, 0.4316], ["Ge", 0.1211, 0.376, 0.395], ["Si", 0.3693, 0.128, 0.3956], ["Ge", 0.1242, 0.8678, 0.3911], ["Si", 0.3875, 0.6129, 0.3951], ["Ge", 0.6269, 0.3623, 0.3941], ["Si", 0.8833, 0.1257, 0.3861], ["Ge", 0.6144, 0.8714, 0.3882], ["Si", 0.8798, 0.6301, 0.3951], ["Si", 0.0033, 0.2545, 0.3456], ["Ge", 0.2503, 0.0021, 0.3476], ["Si", 0.9976, 0.748, 0.3474], ["Ge", 0.2528, 0.4997, 0.3493], ["Si", 0.4956, 0.2462, 0.349], ["Ge", 0.7491, 0.9994, 0.3464], ["Si", 0.4955, 0.7402, 0.3461], ["Ge", 0.7514, 0.5003, 0.3492], ["Si", 0.1236, 0.1264, 0.3037], ["Si", 0.3764, 0.3736, 0.3037], ["Si", 0.1236, 0.6264, 0.3037], ["Si", 0.3764, 0.8736, 0.3037], ["Si", 0.6236, 0.1264, 0.3037], ["Si", 0.8764, 0.3736, 0.3037], ["Si", 0.6236, 0.6264, 0.3037], ["Si", 0.8764, 0.8736, 0.3037], ["Si", 0.9986, 0.0014, 0.2612], ["Si", 0.2514, 0.2486, 0.2612], ["Si", 0.9986, 0.5014, 0.2612], ["Si", 0.2514, 0.7486, 0.2612], ["Si", 0.4986, 0.0014, 0.2612], ["Si", 0.7514, 0.2486, 0.2612], ["Si", 0.4986, 0.5014, 0.2612], ["Si", 0.7514, 0.7486, 0.2612], ["Ge", 0.1236, 0.3736, 0.2179], ["Si", 0.3764, 0.1264, 0.2179], ["Ge", 0.1236, 0.8736, 0.2179], ["Si", 0.3764, 0.6264, 0.2179], ["Ge", 0.6236, 0.3736, 0.2179], ["Si", 0.8764, 0.1264, 0.2179], ["Ge", 0.6236, 0.8736, 0.2179], ["Si", 0.8764, 0.6264, 0.2179], ["Si", 0.9986, 0.2486, 0.1735], ["Ge", 0.2514, 0.0014, 0.1735], ["Si", 0.9986, 0.7486, 0.1735], ["Ge", 0.2514, 0.5014, 0.1735], ["Si", 0.4986, 0.2486, 0.1735], ["Ge", 0.7514, 0.0014, 0.1735], ["Si", 0.4986, 0.7486, 0.1735], ["Ge", 0.7514, 0.5014, 0.1735], ["Si", 0.1236, 0.1264, 0.1301], ["Si", 0.3764, 0.3736, 0.1301], ["Si", 0.1236, 0.6264, 0.1301], ["Si", 0.3764, 0.8736, 0.1301], ["Si", 0.6236, 0.1264, 0.1301], ["Si", 0.8764, 0.3736, 0.1301], ["Si", 0.6236, 0.6264, 0.1301], ["Si", 0.8764, 0.8736, 0.1301], ["Si", 0.9969, 0.0015, 0.0854], ["Si", 0.2517, 0.2503, 0.0871], ["Si", 0.0029, 0.501, 0.0855], ["Si", 0.243, 0.7562, 0.0875], ["Si", 0.4987, 0.001, 0.0895], ["Si", 0.747, 0.2515, 0.0877], ["Si", 0.4997, 0.5013, 0.0873], ["Si", 0.7539, 0.7482, 0.0863], ["Ge", 0.1282, 0.3687, 0.0401], ["Si", 0.3823, 0.1296, 0.0463], ["Ge", 0.1185, 0.8773, 0.0382], ["Si", 0.3803, 0.6395, 0.0483], ["Ge", 0.6158, 0.3692, 0.0421], ["Si", 0.8747, 0.1336, 0.0439], ["Ge", 0.6212, 0.8753, 0.0461], ["Si", 0.8827, 0.6299, 0.0408], ["Si", 0.9738, 0.2715, 0.9982], ["Ge", 0.2695, 0.0024, 0.0002], ["Si", 0.0317, 0.7193, 0.9944], ["Ge", 0.2568, 0.5222, 0.0022], ["Si", 0.5134, 0.2229, 0.9972], ["Ge", 0.7271, 0.0214, 0.0036], ["Si", 0.4717, 0.7837, 0.0036], ["Ge", 0.7649, 0.4821, 0.0024], ["O", 0.0848, 0.0926, 0.8805], ["O", 0.9339, 0.9666, 0.4692], ["O", 0.7797, 0.9365, 0.9609], ["O", 0.3227, 0.244, 0.8001], ["Ta", 0.2734, 0.3419, 0.6897], ["Al", 0.3632, 0.3651, 0.9218], ["Al", 0.2594, 0.8186, 0.8681], ["Ta", 0.4148, 0.8376, 0.5757], ["O", 0.9467, 0.4841, 0.7407], ["O", 0.1819, 0.3469, 0.578], ["O", 0.7402, 0.8009, 0.4797], ["Ta", 0.974, 0.6983, 0.8879], ["O", 0.3626, 0.6606, 0.6025], ["O", 0.2887, 0.7654, 0.816], ["O", 0.0592, 0.9284, 0.7131], ["O", 0.361, 0.8667, 0.4454], ["Ta", 0.1057, 0.8123, 0.6744], ["Al", 0.9529, 0.7352, 0.7821], ["O", 0.0895, 0.6774, 0.7623], ["O", 0.8783, 0.9196, 0.8797], ["O", 0.2104, 0.3207, 0.9054], ["O", 0.1642, 0.3776, 0.7392], ["O", 0.7972, 0.1676, 0.5647], ["O", 0.8149, 0.7946, 0.5708], ["O", 0.335, 0.9614, 0.7333], ["Ta", 0.3137, 0.0649, 0.6802], ["O", 0.9849, 0.8882, 0.7917], ["O", 0.0375, 0.5427, 0.891], ["O", 0.9313, 0.3761, 0.5977], ["O", 0.7062, 0.485, 0.862], ["Al", 0.4177, 0.6434, 0.9269], ["O", 0.2094, 0.6876, 0.4701], ["O", 0.2859, 0.4708, 0.6462], ["O", 0.7981, 0.5799, 0.6445], ["O", 0.6207, 0.9122, 0.8884], ["O", 0.059, 0.1366, 0.6156], ["O", 0.1874, 0.11, 0.546], ["O", 0.1148, 0.1173, 0.4487], ["O", 0.4416, 0.3952, 0.8741], ["O", 0.5374, 0.9905, 0.4753], ["O", 0.5662, 0.2279, 0.5482], ["O", 0.9953, 0.2101, 0.7396], ["Al", 0.4805, 0.2321, 0.7984], ["O", 0.7094, 0.9623, 0.5334], ["O", 0.3271, 0.2157, 0.6502], ["O", 0.4367, 0.4444, 0.5643], ["O", 0.0868, 0.3196, 0.8272], ["Ta", 0.5505, 0.4895, 0.842], ["O", 0.032, 0.8346, 0.6185], ["O", 0.0037, 0.5202, 0.4911], ["O", 0.1874, 0.5792, 0.5492], ["O", 0.5485, 0.4482, 0.4896], ["O", 0.0956, 0.3387, 0.6662], ["Ta", 0.1202, 0.0055, 0.5846], ["O", 0.1225, 0.074, 0.7915], ["O", 0.8377, 0.7237, 0.741], ["O", 0.3449, 0.507, 0.9497], ["Al", 0.8052, 0.4223, 0.628], ["O", 0.2179, 0.5192, 0.8346], ["O", 0.5051, 0.7787, 0.5304], ["O", 0.6665, 0.4118, 0.6006], ["O", 0.5178, 0.7101, 0.9627], ["O", 0.8262, 0.9881, 0.7286], ["Ta", 0.6527, 0.0831, 0.5714], ["O", 0.9775, 0.9772, 0.5533], ["O", 0.6167, 0.8753, 0.7127], ["O", 0.2441, 0.1767, 0.7201], ["Ta", 0.2921, 0.4997, 0.5863], ["Al", 0.7583, 0.8721, 0.913], ["Al", 0.9991, 0.3526, 0.7118], ["O", 0.4818, 0.025, 0.6774], ["Al", 0.6064, 0.8747, 0.5026], ["O", 0.2586, 0.7411, 0.678], ["O", 0.5407, 0.3782, 0.7915], ["O", 0.6989, 0.5148, 0.9538], ["Al", 0.7769, 0.8472, 0.7115], ["O", 0.2418, 0.2879, 0.484], ["O", 0.2526, 0.8811, 0.5682], ["Ta", 0.2294, 0.6289, 0.7907], ["O", 0.6331, 0.6236, 0.4464], ["O", 0.5256, 0.9134, 0.7988], ["O", 0.9202, 0.6803, 0.8316], ["O", 0.9417, 0.5952, 0.5765], ["O", 0.7659, 0.819, 0.6567], ["O", 0.4914, 0.8164, 0.6338], ["O", 0.9959, 0.7564, 0.5117], ["O", 0.8954, 0.0848, 0.8106], ["Ta", 0.8364, 0.5613, 0.7072], ["Al", 0.6101, 0.9102, 0.6553], ["O", 0.8569, 0.3874, 0.6799], ["O", 0.3787, 0.8869, 0.9864], ["Ta", 0.5069, 0.5207, 0.7413], ["Al", 0.69, 0.5863, 0.9071], ["Ta", 0.9989, 0.9865, 0.8474], ["O", 0.6724, 0.0316, 0.626], ["O", 0.3486, 0.9524, 0.8682], ["Al", 0.0621, 0.2955, 0.6143], ["O", 0.7816, 0.4017, 0.5291], ["Al", 0.1062, 0.6422, 0.5067], ["Al", 0.3995, 0.6919, 0.6568], ["O", 0.241, 0.0743, 0.9516], ["O", 0.9851, 0.6846, 0.6756], ["Ta", 0.164, 0.241, 0.7831], ["O", 0.3379, 0.5723, 0.7512], ["O", 0.5321, 0.6033, 0.7952], ["O", 0.5251, 0.1361, 0.7559], ["O", 0.7666, 0.1922, 0.4769], ["Ta", 0.5069, 0.9811, 0.8536], ["O", 0.7913, 0.7112, 0.9034], ["O", 0.4929, 0.6196, 0.6927], ["O", 0.4244, 0.3803, 0.7151], ["Ta", 0.4996, 0.9764, 0.7435], ["Al", 0.9354, 0.4545, 0.5446], ["Ta", 0.6, 0.3909, 0.5457], ["O", 0.0947, 0.8277, 0.8674], ["Al", 0.1314, 0.4229, 0.868], ["Ta", 0.889, 0.716, 0.6147], ["O", 0.4874, 0.9898, 0.5731], ["Al", 0.1559, 0.259, 0.5287], ["O", 0.6169, 0.1268, 0.9815], ["O", 0.9978, 0.2986, 0.5248], ["O", 0.8715, 0.3751, 0.4448], ["Ta", 0.884, 0.8761, 0.5174], ["O", 0.5275, 0.1442, 0.8423], ["O", 0.8795, 0.3771, 0.9851], ["O", 0.5355, 0.6146, 0.8886], ["Al", 0.1456, 0.1716, 0.9246], ["O", 0.685, 0.5215, 0.7287], ["O", 0.212, 0.9675, 0.6456], ["O", 0.2996, 0.7188, 0.9055], ["O", 0.4387, 0.274, 0.9573], ["O", 0.9899, 0.7547, 0.9464], ["O", 0.138, 0.6203, 0.9854], ["Al", 0.8444, 0.2485, 0.52], ["O", 0.0253, 0.2113, 0.9562], ["Ta", 0.964, 0.0432, 0.757]]}, "definitions": "The barrier for holes is the channel's valence edge less the insulator's, and that for electrons is the insulator's conduction edge less the channel's. By our own rule, the glass's valence edge passes over one filled level for every 20 anions, which in oxides usually puts it 0.2 to 0.7 eV under the highest, and with nitrogen can put it further. Its conduction edge passes over up to as many empty levels that are spread over fewer than ten atoms.", "run_times": ["r²SCAN and HSE06 on the channel's crystal in our DFT code (8 atoms): 120 s on 16 vCPUs (Intel Xeon).", "melt, quench and vibrations of the glass with PET-MAD, 6 runs (108 atoms): 1,697 to 1,790 s each on 4 vCPUs (AMD EPYC).", "r²SCAN relaxation of the glass in our DFT code, 6 runs (108 atoms): 125 to 575 s each on 16 vCPUs (AMD EPYC).", "levels of the glass in our DFT code, once with HSE06 and twice with dielectric-dependent PBE0, 6 runs (108 atoms): 189 to 618 s each on 16 vCPUs (AMD EPYC, Intel Xeon).", "melt and quench of the insulator on the channel with PET-MAD, 10 runs (224 atoms): 585 to 1,493 s each on 16 vCPUs (AMD EPYC, Intel Xeon).", "r²SCAN relaxation of the stack in our DFT code, 10 runs (224 atoms): 137 to 321 s each on 16 vCPUs (AMD EPYC, Intel Xeon)."]}